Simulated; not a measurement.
{"step": "N2H4* → NH2NH* + H*", "covered_by": "PF3*, 3 in the cell, or 2.9 a nm²", "face": "Ru(0001)", "about": "Part of a network of reactions for the thermal atomic layer deposition of Ru on itself. The slab was cut from the crystal at rev-vdW-DF2's lattice (a = 2.711, c = 4.276 Å), and is 6.4 Å thick, with its lowest 50% of atoms held. In rev-vdW-DF2's tests of this slab with Cl, CO and an adatom, a finer k-mesh than the energies' moved an energy of adsorption by up to 0.01 eV (0.5%), a wider cell (where the site was the same) by 0.01 eV (0.6%), and more held layers by 0.07 eV (3.3%), where the percentages are of those energies' mean size.", "method": "Plane-wave PAW DFT in our DFT code. rev-vdW-DF2 made the structures and vibrations, from starts that learned potentials proposed, and r²SCAN+rVV10, optB88-vdW and RPBE are single points on those structures. optB88-vdW is close kin to rev-vdW-DF2, so their agreement shows little. RPBE has no dispersion, so it binds large fragments too weakly, to the slab and to each other. A star marks what is adsorbed. Energies are electronic, with no zero-point energy unless they say so. PET-MAD ran with D3 dispersion. The slab is Ru64, with its lowest 32 atoms held, in a cell of 1.02 nm² by 22.5 Å, with a dipole correction. Its k-mesh is 2×2 shifted for structures and 3×3 shifted for energies, which are extrapolated from a Gaussian smearing of 0.2 eV. Each energy had a search for lower electronic states. rev-vdW-DF2's also tested for a magnet, and the other methods have spin only where it found one. In a bond or a structure the slab's atoms are marked (s) and the layer's (l), and z is from the slab's highest atom under the layer alone. Atoms count as bonded within 1.22 times the sum of their covalent radii plus 0.1 Å, and hollows of different stacking aren't told apart. Wavenumbers are with the slab held still, so by the reduced mass the stretch of a bond to one of its atoms is too low, by up to about half where that atom is much the lighter. The layer is held still too, so the stretch of a heavy atom's bond to one of its light atoms can be several times too low. The layer's copies are spectators, and whatever the equation names is added to them. Every structure has that same count, which stay whole on the slab but are arranged anew, and its energy is taken against the layer alone, as its own search arranged it, which needn't be the lowest way. What is added can squeeze the spectators into the rest of a small cell, which can cost more than on a wide face at this coverage. Only a metal atom that is added, bare or in a complex, may bond to spectators, and not if one of its ligands is their like. Any other bond to one counts as another species, and so as another step. Whether such a layer would form, or last at a process's temperature, isn't tested here. Each reactant and product is at its lowest found, in a cell of its own with the whole layer.", "the_layer_alone_in_rev-vdW-DF2": {"copies_by_their_bonds": {"P to 1 Ru": 3}}, "search": "The learned potential PET-MAD began 18 scans and 40 guesses with the bonds half made, tried tops in 112 further arrangements of the spectators, and refined the lowest. DFT tried 3 of its lowest paths, and a lower one may exist. Moves between sites, of the spectators too, are taken to be faster than the step.", "known_errors": ["Against 15 barriers of small molecules on Ru, Rh, Ir and NiAl, derived from measurements (three are those of functionals that match molecular beams, one of them RPBE), the mean absolute error was 0.41 eV (46% of the mean size) in rev-vdW-DF2, 0.50 (55%) in r²SCAN+rVV10, 0.35 (39%) in optB88-vdW and 0.16 (18%) in RPBE. On average rev-vdW-DF2 put the 7 from the gas 0.56 eV (77%) too low, the 5 splittings on the surface 0.29 eV (31%) too low and the 3 recombinations 0.28 eV (22%) too high. In rev-vdW-DF2, 29 differences between them of over 0.2 eV (0.87 on average) were 58% off, and 86% had the right sign. So rev-vdW-DF2 missed our pass mark (0.2 eV and 25%, with differences under 50% off and 85% right in sign). RPBE met it. Trends between faces are barely tested. No measured case had a halogen, a precursor or a large ligand, or was on Mo or a silicide.", "That check is of clean faces. Among spectators only two values were checked, water's binding among O on Ru and CO's barrier to burning among O on Rh (with 0.44 of a layer, against the measured 0.5), and the mean absolute error was 0.18 eV (20% of the mean size) in rev-vdW-DF2, 0.33 (37%) in r²SCAN+rVV10, 0.18 (21%) in optB88-vdW and 0.27 (30%) in RPBE. These are too few for a pass.", "A lower arrangement may exist. A fragment that is no step's reactant has seldom had such a start.", "Of 161 random states and tops on covered faces, a search twice as long from another seed found one lower by over 0.1 eV for 29 (18%), by 1.12 eV at most, and only a higher one for 25. It found one for 1 of the 2 that had none.", "In 14 random cases with no spin in the narrower cells, VASP's r²SCAN+rVV10 gave the saddles' heights over their two ends within 0.008 eV of this program's on average (1.0% of their mean size), and 0.04 eV at worst."], "outcome": "The top is a saddle that was converged on DFT's forces, with a negative curvature along its mode. DFT relaxations from its two sides gave the structures before and after it. Those could stop at 0.05 eV/Å, so either may be a shelf and no true minimum.", "top_above_the_reactants_eV": {"covered": {"rev-vdW-DF2": 1.01, "r²SCAN+rVV10": 1.06, "optB88-vdW": 1.06, "RPBE": 1.08, "range": "0.07 eV, 7% of their mean size (0.05 eV without RPBE)"}, "clean": {"rev-vdW-DF2": 0.86, "r²SCAN+rVV10": 0.93, "optB88-vdW": 0.9, "RPBE": 0.92}}, "top_above_the_free_molecule_eV": {"covered": {"rev-vdW-DF2": -1.03, "r²SCAN+rVV10": -1.12, "optB88-vdW": -0.96, "RPBE": 0.09, "range": "1.21 eV, 151% of their mean size (0.16 eV without RPBE)", "signs": "differ, but only by RPBE's"}, "clean": {"rev-vdW-DF2": -0.87, "r²SCAN+rVV10": -0.98, "optB88-vdW": -0.78, "RPBE": 0.13}}, "top_above_the_products_eV": {"covered": {"rev-vdW-DF2": 1.59, "r²SCAN+rVV10": 1.69, "optB88-vdW": 1.57, "RPBE": 1.54, "range": "0.15 eV, 9% of their mean size (0.12 eV without RPBE)"}, "clean": {"rev-vdW-DF2": 1.6, "r²SCAN+rVV10": 1.74, "optB88-vdW": 1.58, "RPBE": 1.53}}, "reaction_energy_eV": {"covered": {"rev-vdW-DF2": -0.59, "r²SCAN+rVV10": -0.64, "optB88-vdW": -0.51, "RPBE": -0.46, "range": "0.18 eV, 33% of their mean size (0.13 eV without RPBE)", "signs": "agree"}, "clean": {"rev-vdW-DF2": -0.74, "r²SCAN+rVV10": -0.81, "optB88-vdW": -0.68, "RPBE": -0.61}}, "rise_of_the_top_from_the_clean_face_eV": {"rev-vdW-DF2": -0.15, "r²SCAN+rVV10": -0.14, "optB88-vdW": -0.18, "RPBE": -0.05, "range": "0.13 eV, 100% of their mean size (0.04 eV without RPBE)", "signs": "agree"}, "rates": {"about": "By transition-state theory, at kT/h over the highest in free energy of the top and the two sides, with no tunnelling, diffusion or count of equivalent paths. Where two fragments meet, a constant is per site, and is to be multiplied by both coverages. The adsorbate's atoms vibrate harmonically on a rigid slab, with imaginary modes and those under 50 cm⁻¹ raised to that, which understates the entropy of what is loosely bound. They leave out the layer's own vibrations and the entropy of its arrangements.", "°C": [200, 300, 400], "forward": {"rev-vdW-DF2_zero_point_change_to_the_top_eV": -0.27, "rev-vdW-DF2_prefactor_over_the_top_at_300_°C_per_s": "8.2e+12", "log10_rate_constant_per_s": {"rev-vdW-DF2": [5.0, 6.5, 7.5], "r²SCAN+rVV10": [4.4, 6.0, 7.1], "optB88-vdW": [4.4, 6.0, 7.1], "RPBE": [4.2, 5.8, 6.9], "range": [0.8, 0.7, 0.6], "range_without_RPBE": [0.6, 0.5, 0.4]}}, "backward": {"rev-vdW-DF2_zero_point_change_to_the_top_eV": -0.11, "rev-vdW-DF2_prefactor_over_the_top_at_300_°C_per_s": "4.0e+13", "log10_rate_constant_per_s": {"rev-vdW-DF2": [-2.3, 0.6, 2.6], "r²SCAN+rVV10": [-3.4, -0.3, 1.9], "optB88-vdW": [-2.1, 0.7, 2.7], "RPBE": [-1.8, 1.0, 3.0], "range": [1.6, 1.3, 1.1], "range_without_RPBE": [1.3, 1.0, 0.8]}}, "from_the_gas": {"about": "Of an ideal gas that is trapped at every collision, and then either leaves or takes this step, on 15 sites a nm². It assumes a free way to where the path begins, which may be a ready hole in the layer, so the real chance may be orders of magnitude lower.", "collisions_per_site_and_s_at_10_Pa": [14000.0, 13000.0, 12000.0], "log10_chance_per_collision_if_the_way_in_is_free": {"rev-vdW-DF2": [0.0, 0.0, 0.0], "r²SCAN+rVV10": [0.0, 0.0, 0.0], "optB88-vdW": [0.0, 0.0, 0.0], "RPBE": [-3.5, -3.5, -3.5], "range": [3.5, 3.5, 3.5], "range_without_RPBE": [0.0, 0.0, 0.0]}}}, "in_rev-vdW-DF2": {"apart": {"N2H4*": "N to 1 Ru (×2)", "H*": "H to 3 Ru", "NH2NH*": "N to 2 Ru; N to 1 Ru"}, "along_the_path": {"before": {"eV_against_the_top_on_the_structures_mesh": -1.0, "parting_N4–H5_Å": 1.03, "bonded": "N to 1 Ru (×2)"}, "top": {"eV_against_the_top_on_the_structures_mesh": 0.0, "parting_N4–H5_Å": 1.55, "bonded": "N to 1 Ru (×2); H to 1 Ru"}, "after": {"eV_against_the_top_on_the_structures_mesh": -1.55, "parting_N4–H5_Å": 2.88, "bonded": "N to 1 Ru; N to 2 Ru; H to 3 Ru"}}, "at_the_top": {"bonds_to_the_slab_Å": {"N1–Ru(s)": [2.19], "N4–Ru(s)": [2.09], "H5–Ru(s)": [1.83]}, "own_bonds_Å": {"N1–H2": 1.03, "N1–H3": 1.03, "N1–N4": 1.44, "N4–H6": 1.03}, "bader_charge_e": -0.1, "bader_charges_e": {"N1": -0.69, "H2": 0.41, "H3": 0.4, "N4": -0.66, "H5": 0.06, "H6": 0.39}, "work_function_eV": {"the_layer_alone": 5.68, "with_it": 5.06}, "wavenumbers_cm-1": "1098i 129 195 242 362 380 434 498 614 908 976 1080 1197 1303 1562 3279 3335 3360", "to_the_nearest_spectators_Å": ["H3–F(l) 2.36", "H2–F(l) 2.39", "N4–P(l) 3.51"], "structure_Å": "N1 0.00 0.00 2.02; H2 0.89 0.22 2.50; H3 -0.49 -0.75 2.53; N4 -0.83 1.17 1.91; H5 -2.15 0.65 1.29; H6 -0.83 1.73 2.77; Ru(s) 0.36 -0.52 -0.07; Ru(s) -0.95 1.81 -0.08; Ru(s) -2.41 -0.51 -0.11; F(l) -2.35 -2.14 2.95; F(l) 2.97 1.29 2.93; P(l) -2.45 4.27 2.19"}}, "doubts": ["The barrier to getting through the layer from the gas has no estimate here, and may be what limits this step."], "run_times": ["a search for a fragment's layers with the learned potential PET-MAD (96 atoms): 1,696 s on 16 vCPUs (AMD EPYC).", "anneals by molecular dynamics, and relaxations with a learned potential, and not DFT (76 atoms): 89 s on one shared H100.", "relaxations with a learned potential, and not DFT (76 atoms): 2 s on one shared H100.", "rev-vdW-DF2 relaxation of a slab in our DFT code, 4 runs (76 atoms): 71 to 138 s each on 16 vCPUs (AMD EPYC).", "rev-vdW-DF2 single point on a slab in our DFT code, with a search for lower electronic states, 3 runs (76 to 82 atoms): 54 to 613 s each on 16 vCPUs (AMD EPYC, Intel Xeon).", "a search for a fragment's poses with the learned potential PET-MAD (70 atoms): 143 s on 16 vCPUs (AMD EPYC).", "a search for a step's saddles with the learned potential PET-MAD, 2 runs (70 to 82 atoms): 1,416 to 2,378 s each on 16 vCPUs (AMD EPYC, Intel Xeon).", "a search for a fragment's poses among spectators with the learned potential PET-MAD (82 atoms): 398 s on 16 vCPUs (Intel Xeon).", "rev-vdW-DF2 search for a saddle and its ends in our DFT code, with the learned potential PET-MAD choosing the steps (82 atoms): 2,181 s on 16 vCPUs (Intel Xeon).", "r²SCAN+rVV10 single point on a slab in our DFT code, with a search for lower electronic states, 2 runs (76 to 82 atoms): 126 to 366 s each on 16 vCPUs (AMD EPYC, Intel Xeon).", "optB88-vdW single point on a slab in our DFT code, with a search for lower electronic states, 2 runs (76 to 82 atoms): 47 to 57 s each on 16 vCPUs (AMD EPYC).", "RPBE single point on a slab in our DFT code, with a search for lower electronic states, 2 runs (76 to 82 atoms): 32 to 46 s each on 16 vCPUs (AMD EPYC).", "rev-vdW-DF2 force constants of an adsorbate by finite differences in our DFT code (82 atoms): 632 s on 16 vCPUs (Intel Xeon)."]}